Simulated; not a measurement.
{"formula": "Sc2AlB2", "space_group": "Cmmm", "property": "relaxed structure and formation energy", "method": {"name": "r²SCAN", "program": "dft", "known_error": "On alloys and other crystals with few anions or none in our tests, it missed measured formation enthalpies by 0.05 eV per atom and volumes by 1.5% on average. Its competing phases and elements may have used any of our builds. Put on one zero, their energies agreed within 0.13 meV per atom in nine of ten, but about one magnetic run in fifty ended in another state."}, "notes": ["A learned potential took the relaxation's first steps, and DFT finished it. No distortion of lower symmetry was looked for, except any that an order of spins or orbitals brings, so the crystal may be unstable against one.", "The hull is built from a list of measured and predicted phases of these elements, in the same method. Most of those were relaxed by a learned potential and then loosely by DFT, which in a few left the potential's cell as it was.", "In our tests the cohesive energies of 22 transition metals missed by 0.4 eV per atom on average, and a compound carries its elements' errors in proportion.", "The states at the Fermi level are averaged over about 0.1 eV.", "The formation energy is relative to hcp Sc (ferromagnetic in r²SCAN, unlike the real metal; the moments lower that metal by about 40 meV per Sc atom), fcc Al and α-rhombohedral B.", "Our list of phases has no other structure of this formula, so none was compared."], "values": {"formation_energy_eV_per_atom": -0.692, "energy_above_hull_meV_per_atom": 42, "cohesive_energy_eV_per_atom": 5.5, "band_gap_eV": 0.0, "states_at_fermi_level_per_eV_per_atom": 0.26, "unenhanced_sommerfeld_coefficient_mJ_per_K2_per_mol_of_atoms": 0.62, "density_g_per_cm3": 3.41, "volume_Å3_per_atom": 13.48, "magnetic_order": "none", "dimensions_of_bonding": 3, "is_polar": false, "nearest_neighbours_Å": {"B–B": 1.79, "Sc–B": 2.48, "Al–B": 2.52}, "neighbours": {"Sc": "6 B (2 at 2.48 and 4 at 2.56 Å), 4 Al at 2.91 Å and 7 Sc at 3.04 to 3.61 Å", "Al": "2 B at 2.52 Å (180° apart), 8 Sc at 2.91 Å and 2 Al at 3.18 Å", "B": "2 B at 1.79 Å (125° apart), 6 Sc (2 at 2.48 and 4 at 2.56 Å) and 1 Al at 2.52 Å"}, "lowest_mixture_of_other_formulas": [{"formula": "ScB2", "space_group": "P6/mmm", "share_of_atoms": 0.6, "formation_energy_eV_per_atom": -0.903, "structure_is_from": "the Materials Project"}, {"formula": "ScAl", "space_group": "Pbam", "share_of_atoms": 0.4, "formation_energy_eV_per_atom": -0.479, "structure_is_from": "OQMD"}], "energy_above_that_mixture_meV_per_atom": 42}, "structure": {"cell": {"a": 3.178, "b": 11.742, "c": 3.612}, "sites": [["Sc", "4i", 0, 0.1399, 0], ["Al", "2c", 0.5, 0, 0.5], ["B", "4j", 0, 0.2851, 0.5]], "relaxed_in": "r²SCAN", "before_relaxation": {"source": "a calculated one from the Open Quantum Materials Database", "space_group": "Cmmm", "cell": {"a": 3.173, "b": 11.761, "c": 3.605}, "sites": [["Sc", "4i", 0, 0.1401, 0], ["Al", "2c", 0.5, 0, 0.5], ["B", "4j", 0, 0.2847, 0.5]]}}, "notes_on_the_results": {"notes": ["The relaxed crystal is itself among the listed phases, one from OQMD.", "No lower state came from starting with parallel spins."]}, "run_times": {"relaxation_and_ground_state": ["The learned potential PET-MAD, first guess at the structure, which DFT may not use (5 atoms): 12 s on 4 vCPUs (Intel Xeon).", "r²SCAN single point, 4 runs (5 atoms): from 4 s (189 k-points, spin-polarised) to 12 s (450 k-points, spin-polarised, light settings) on 4 vCPUs, summing to 28 s.", "r²SCAN single point (5 atoms, 1,512 k-points): 3 s on 16 vCPUs (AMD EPYC).", "r²SCAN relaxation, 2 runs (5 atoms): 13 s (1,512 k-points, 5 steps) and 22 s (540 k-points, 6 steps) on 4 vCPUs (Intel Xeon).", "r²SCAN single point with band energies (5 atoms, 672 k-points, bands at 506 k-points): 16 s on 4 vCPUs (Intel Xeon Platinum 8375C).", "Together these used 6.9 vCPU-minutes."]}}